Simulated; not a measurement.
{"formula": "CsMgPuS3", "space_group": "Cmcm", "property": "relaxed structure and formation energy", "method": {"name": "r²SCAN+rVV10", "program": "dft", "known_error": "On compounds of Pa to Cm in our tests, with or without rVV10, it missed over 50 measured formation enthalpies by 0.07 to 0.08 eV per atom and 147 volumes by 2.2% on average."}, "notes": ["A learned potential took the relaxation's first steps, and DFT finished it. No distortion of lower symmetry was looked for, except any that an order of spins or orbitals brings, so the crystal may be unstable against one.", "The values with spin–orbit coupling rest on a further run, with no atom moved and the spins started along c. All the others leave it out. With Pa to Cm we haven't tested the coupling's effect on the formation energy against measurement, and it can differ much between functionals and between programs.", "The hull is built from a list of measured and predicted phases of these elements, in the same method. Most of those were relaxed by a learned potential and then loosely by DFT, which in a few left the potential's cell as it was.", "In our tests the cohesive energies of Th to Cm missed by up to 1 eV per atom.", "The density takes Pu's mass number as 244.", "A label such as S1 counts that element's sites, in the structure's order.", "Our list of phases has no other structure of this formula, so none was compared.", "A partly filled 5f shell has several states in r²SCAN, and a calculation can end in one that is up to 0.1 eV per atom above the lowest, with another gap and another ranking of the magnetic orders.", "The moments on plutonium are the spins alone, without the orbital moment, which opposes the spin and is usually as large or larger. The real moments on plutonium, and their order, may be quite different, or they may vanish. With five 5f electrons plutonium's real moment is about 1 μB at most, and with six it is zero, so a larger spin here doesn't mean a larger real moment.", "Plutonium has no stable isotope, so this crystal is radioactive.", "With spin–orbit coupling a gap in r²SCAN+rVV10 is usually too narrow, so it needn't be nearer the real one than the gap without.", "r²SCAN+rVV10 can choose the wrong magnetic order, or give one to a crystal that really has none."], "values": {"formation_energy_eV_per_atom": -1.83, "energy_above_hull_meV_per_atom": 41, "cohesive_energy_eV_per_atom": 4.42, "band_gap_eV": 1.08, "gap_is_direct": false, "least_direct_gap_eV": 1.09, "density_g_per_cm3": 4.74, "volume_Å3_per_atom": 29.02, "magnetic_order": "antiferromagnetic", "kind_of_order_is_decided_in_this_method": true, "net_moment_μB_per_formula_unit": 0.0, "formation_energy_with_spin_orbit_eV_per_atom": -1.811, "band_gap_with_spin_orbit_eV": 0.77, "dimensions_of_bonding": 3, "is_polar": false, "nearest_neighbours_Å": {"Mg–S": 2.4, "Pu–S": 2.81, "Cs–S": 3.55}, "neighbours": {"Cs": "8 S (2 at 3.55, 4 at 3.70 and 2 at 3.85 Å)", "Mg": "4 S (2 at 2.40 and 2 at 2.48 Å) [MgS₄ tetrahedron, angles 105 to 122°]", "Pu": "6 S (4 at 2.81 and 2 at 2.84 Å) [PuS₆ octahedron, angles 83 to 97°]", "S1": "2 Mg at 2.48 Å (116° apart), 2 Pu at 2.84 Å and 2 Cs at 3.55 Å", "S2": "1 Mg at 2.40 Å, 2 Pu at 2.81 Å and 3 Cs (2 at 3.70 and 1 at 3.85 Å)"}, "shortest_distances_of_other_pairs_Å": {"Mg–Pu": 3.5, "Cs–Mg": 3.98}, "lowest_mixture_of_other_formulas": [{"formula": "CsPuS2", "space_group": "P6_3/mmc", "share_of_atoms": 0.667, "formation_energy_eV_per_atom": -1.956, "structure_is_from": "Alexandria"}, {"formula": "MgS", "space_group": "Fm-3m", "share_of_atoms": 0.333, "formation_energy_eV_per_atom": -1.699, "structure_is_from": "the Materials Project"}], "energy_above_that_mixture_meV_per_atom": 41}, "structure": {"cell": {"a": 4.206, "b": 15.122, "c": 10.95}, "sites": [["Cs", "4c", 0, 0.2618, 0.25], ["Mg", "4c", 0, 0.5384, 0.25], ["Pu", "4a", 0, 0, 0], ["S", "4c", 0, 0.951, 0.25], ["S", "8f", 0, 0.3841, 0.5583]], "relaxed_in": "r²SCAN+rVV10", "before_relaxation": {"source": "a calculated one from the Alexandria database", "space_group": "Cmcm", "cell": {"a": 4.196, "b": 15.561, "c": 10.969}, "sites": [["Cs", "4c", 0, 0.2607, 0.25], ["Mg", "4c", 0, 0.5349, 0.25], ["Pu", "4a", 0, 0, 0], ["S", "4c", 0, 0.9492, 0.25], ["S", "8f", 0, 0.3885, 0.558]]}}, "notes_on_the_results": {"notes": ["Through its 4 S, Mg shares edges with 4 Pu, and corners with 2 Mg (Mg–S–Mg 116°). Through its 6 S, Pu shares edges with 4 Mg and 2 Pu, and corners with 2 Pu (Pu–S–Pu 150°). That count leaves out Cs.", "The formation energy is relative to bcc Cs, hcp Mg, distorted δ-Pu (not its usual form, antiferromagnetic in r²SCAN+rVV10, unlike the real metal) and orthorhombic S₈.", "Its gap is called direct or indirect in the zone of the magnetic cell, which is twice as large as the crystal's primitive cell and folds its bands. r²SCAN puts the filled 5f levels of plutonium too high and the empty ones too low, so the real gap may be much wider than r²SCAN's."]}, "run_times": {"relaxation_and_ground_state": ["The learned potential PET-OMat, first guess at the structure, which DFT may not use (12 atoms): 8 s on 4 vCPUs (Intel Xeon).", "r²SCAN+rVV10 single point, 3 runs (12 atoms, 48 k-points, spin-polarised): from 37 s to 95 s (both of those: light settings) on 4 vCPUs (Intel Xeon), summing to 3.5 min.", "r²SCAN+rVV10 single point, 17 runs (spin-polarised): from 21 s (12 atoms, 48 k-points, light settings) to 14 min (24 atoms, 96 k-points) on 16 vCPUs, summing to 43 min.", "r²SCAN+rVV10 relaxation, 7 runs (spin-polarised): from 98 s (24 atoms, 16 k-points, 3 steps) to 12 min (24 atoms, 20 k-points, 4 steps) on 16 vCPUs (Intel Xeon), summing to 35 min.", "r²SCAN+rVV10 single point with band energies, 4 runs (24 atoms, spin-polarised): from 38 s (8 k-points, bands at 14 k-points) to 2.5 min (96 k-points, bands at 68 k-points) on 16 vCPUs (Intel Xeon), summing to 7.4 min.", "r²SCAN+rVV10+SOC single point with band energies, 2 runs (24 atoms, 8 k-points): 13 min (bands at 14 k-points) and 71 min (with a search for the band edges over many further k-points) on 16 vCPUs (Intel Xeon).", "Together these used 45 vCPU-hours."]}}